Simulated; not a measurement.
{"formula": "VMo5Al2", "space_group": "P-4m2", "property": "Bader charges", "method": {"name": "r²SCAN, with Bader's analysis of the density", "program": "our DFT code", "known_error": "In our tests on over 100 crystals, our DFT code's and VASP's mean charges of an element differed by 0.01 e in the median, and by about 0.3 e at most, in perchlorates, where our DFT code's match a calculation with all the electrons."}, "notes": ["Sites are numbered by element in the order of the structure's list, and are given only where an element's atoms differ by 0.05 e or more.", "A Bader charge is not an oxidation state: in a salt it's usually smaller, and in an alloy it also counts how the atoms share the space.", "Our own script averages the atoms' charges, and gives any maximum of the density on a bond between two like atoms of a non-metal or metalloid to those atoms.", "Electrons between the atoms, as in an electride, count as an atom's unless the density has a maximum there."], "values": {"mean_charges_e": {"V": 0.7, "Mo": -0.52, "Al": 0.96}, "charges_of_unlike_sites_e": {"Mo1": -0.61, "Mo2": -0.5}, "mean_basin_volumes_Å3": {"V": 11.2, "Mo": 17.9, "Al": 9.2}}, "structure": {"cell": {"a": 4.939, "c": 4.878}, "sites": [["V", "1a", 0, 0, 0], ["Mo", "1d", 0, 0, 0.5], ["Mo", "4k", 0.2495, 0.5, 0.2516], ["Al", "2g", 0, 0.5, 0.7554]], "relaxed_in": "r²SCAN", "starting_structure": "a calculated one from the Open Quantum Materials Database"}, "ground_state": {"method": "r²SCAN", "program": "our DFT code", "energy_above_hull_meV_per_atom": 0, "magnetic_order": "none"}, "run_times": {"this_property": ["Our DFT code, r²SCAN single point with Bader charges (8 atoms, 686 k-points): 37 s on 4 vCPUs (AMD EPYC)."]}}